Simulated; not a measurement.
{"formula": "Bi2MgHfO6", "space_group": "P2_1/c", "property": "core-level binding energy in X-ray photoemission", "of": {"line": "Hf 4f7/2"}, "method": {"name": "HSE06 without the valence electrons' spin–orbit coupling, with a core electron taken out of one atom in a supercell of 80 atoms, and the valence electrons relaxed (ΔSCF)", "program": "dft", "known_error": "In our tests without moments, this calculation in HSE06 put 15 measured lines of elements past Ti too low by 0.4 to 2.8 eV, so only differences between one element's crystals should be set against measurements."}, "notes": ["The hole leaves the supercell charged. The DFT code adds 0.36 eV for its periodic images, with the electrons' permittivity of 5.5 to 5.8 that it gives in r²SCAN.", "Counted from the valence band's top, an energy tells as much of that top as of the atom's charge, and a spectrum that is counted from the Fermi level would lie higher.", "The energies are the calculation's own, with no measured line to set their scale. In the supercell, the DFT code's search for a lower state of the electrons was off. Satellites, vibrations and surfaces are left out.", "The remaining notes are on the crystal's structure and ground state.", "With spin–orbit coupling a gap in r²SCAN is usually too narrow, so it needn't be nearer the real one than the gap without."], "structure": {"cell": {"a": 5.535, "b": 5.847, "c": 9.692, "beta": 124.5}, "sites": [["Bi", "4e", 0.241, 0.0409, 0.7506], ["Mg", "2a", 0, 0, 0], ["Hf", "2d", 0.5, 0, 0.5], ["O", "4e", 0.1339, 0.1878, 0.4473], ["O", "4e", 0.2653, 0.6951, 0.4455], ["O", "4e", 0.3642, 0.0343, 0.2507]], "relaxed_in": "r²SCAN", "starting_structure": "a calculated one from the Alexandria database"}, "values": {"binding_energy_from_the_valence_band_top_eV": 13.96, "counted_from": "the valence band's top"}, "ground_state": {"method": "r²SCAN", "program": "dft", "energy_above_hull_meV_per_atom": 48, "magnetic_order": "none"}, "notes_on_the_results": {"notes": ["The same calculation in plain r²SCAN gives 15.00 eV. Part of that difference is the core's own, and alike in all of the element's crystals.", "The remaining notes are on the crystal's structure and ground state.", "Without spin–orbit coupling, a wide gap in r²SCAN of an oxide of Bi is typically within about 10% of the measured edge of absorption."]}, "run_times": {"this_property": ["HSE06 single point (20 atoms, 16 k-points): 24 s on 16 vCPUs (Intel Xeon).", "r²SCAN DFPT permittivity and Born charges with their ground state (20 atoms, 36 k-points, further k-points of its own for the field's response): 15 s on 16 vCPUs (AMD EPYC).", "pydefect, image-charge correction: 2 s on 4 vCPUs (AMD EPYC).", "HSE06 ΔSCF core-level binding energy from a ground state and a spin-polarised core-hole run (80 atoms, 4 k-points): 24 min on 32 vCPUs (Intel Xeon).", "r²SCAN single point (20 atoms, 16 k-points): 5 s on 4 vCPUs (AMD EPYC).", "r²SCAN ΔSCF core-level binding energy from a ground state and a spin-polarised core-hole run (80 atoms, 4 k-points): 98 s on 16 vCPUs (Intel Xeon).", "Together these used 13 vCPU-hours."]}}